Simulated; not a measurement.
{"formula": "ThOSe", "space_group": "P4/nmm", "property": "dielectric response", "method": {"name": "r²SCAN perturbation theory, at 0 K", "program": "dft", "known_error": "In our tests against measurements, in r²SCAN, electronic permittivities of main-group and closed-shell compounds were typically 4% too high (65 crystals), and static ones from 20 to 40 were 16% off (20, mostly measured at room temperature)."}, "notes": ["In our tests on crystals that have gaps under 1.5 eV and no Pb or Bi, the electronic permittivity was up to 40% off.", "The indices and the reflectance, at normal incidence, hold well below the gap and above the vibrations, and the polarisability is by Clausius and Mossotti's relation. A single permittivity is a mean over directions, and the single index and the reflectance follow from the mean electronic permittivity. The principal indices are listed lowest first, and the birefringence is their spread.", "Tensors have x along a and y in the plane of a and b, and a Born tensor is that of the atom at its site's listed position, with a row for each direction of the field.", "The listed frequencies are harmonic, at Γ and transverse, with each degenerate set given once. Stability away from Γ wasn't calculated.", "The values leave out spin–orbit coupling.", "The remaining notes are on the crystal's structure and ground state.", "The gap in r²SCAN is typically 20 to 30% too narrow, by our tests.", "With spin–orbit coupling a gap in r²SCAN is usually too narrow, so it needn't be nearer the real one than the gap without."], "caution": "Some of these results are doubtful; see the notes after them.", "structure": {"origin_choice": 2, "cell": {"a": 4.038, "c": 7.071}, "sites": [["Th", "2c", 0.25, 0.25, 0.1876], ["O", "2a", 0.75, 0.25, 0], ["Se", "2c", 0.25, 0.25, 0.6384]], "relaxed_in": "r²SCAN", "starting_structure": "a measured one from the Crystallography Open Database"}, "values": {"static_permittivity": 24.8, "electronic_permittivity": 7.52, "ionic_permittivity": 17.3, "refractive_index": 2.74, "principal_refractive_indices": [2.655, 2.785, 2.785], "birefringence": 0.13, "reflectance_below_the_gap": 0.217, "electronic_polarisability_Å3_per_formula_unit": 9.43, "static_permittivity_tensor": [[26.5, 0, 0], [0, 26.5, 0], [0, 0, 21.5]], "electronic_permittivity_tensor": [[7.76, 0, 0], [0, 7.76, 0], [0, 0, 7.05]], "born_charges_e": [{"site": "Th", "mean": 5.88, "tensor": [[5.9, 0, 0], [0, 5.9, 0], [0, 0, 5.83]]}, {"site": "O", "mean": -3.36, "tensor": [[-3.14, 0, 0], [0, -3.14, 0], [0, 0, -3.8]]}, {"site": "Se", "mean": -2.52, "tensor": [[-2.77, 0, 0], [0, -2.77, 0], [0, 0, -2.04]]}], "infrared_active_frequencies_cm-1": [125, 139, 279, 446], "permittivity_that_each_adds": [7.74, 3.6, 4.75, 1.22], "other_optical_frequencies_cm-1": [89, 149, 154, 182, 341, 422], "highest_polar_longitudinal_frequency_cm-1": 560}, "ground_state": {"method": "r²SCAN", "program": "dft", "energy_above_hull_meV_per_atom": 0, "magnetic_order": "none"}, "notes_on_the_results": {"notes": ["The k-mesh may be coarse for the vibrations. It wasn't refined further, since a small error in their forces would change the static permittivity by under 4%.", "The least direct gap is only 1.23 eV in r²SCAN, whose gaps are usually too narrow, so the electronic permittivity and the figures that grow with it may be too large. In our tests r²SCAN's ε∞ was 7% above measurement in GaAs, but 29% in Cu₂O, whose band edge has d states.", "Of the 17.3 that the ions add to the mean permittivity, 7.74 comes from the vibration at 125 cm⁻¹ (kinetic energy 75% Se and 25% Th), 4.75 from that at 279 cm⁻¹ (95% O) and 3.60 from that at 139 cm⁻¹ (72% Se and 27% Th). The polar vibrations' mean frequency, weighted by what each adds and taken over inverse squares, is 152 cm⁻¹.", "The lowest optical vibration's kinetic energy is 91% Th, and the highest one's 94% O.", "The structure's symmetry forbids piezoelectricity."]}, "run_times": {"this_property": ["r²SCAN DFPT Γ-point phonons, permittivity and Born charges with their ground state (6 atoms, 192 k-points, further k-points of its own for the field's response): 34 s on 16 vCPUs (AMD EPYC)."]}}